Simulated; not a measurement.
{"formula": "GaAl2N3", "space_group": "Cm", "property": "Seebeck coefficient against doping and temperature", "of": {"carriers": "holes"}, "method": {"name": "Boltzmann equation at a constant relaxation time, on HSE06's bands with spin–orbit coupling, as our own script fitted them to its levels and r²SCAN's", "program": "The DFT code and BoltzTraP2 26.3.1"}, "notes": ["BoltzTraP2 interpolated the bands from 244 k-points that symmetry leaves distinct, and misses further points near the edges by about 1 meV.", "Each mass is that of one parabolic band with as many holes and the same conductivity or Seebeck coefficient.", "The values without an axis are for grains of all orientations side by side. In so low a symmetry the axes are the conductivity's principal ones, which are found anew at each doping and temperature.", "While one sign of carrier conducts, the coefficient depends on how the relaxation time changes with energy, and not on its length. The second set of values has scattering in proportion to the density of states, which in doped crystals missed measurements by more, nearly always falling short, and sometimes had the wrong sign.", "Doping only moves the Fermi level in the static crystal's bands, which is crude at 10²¹ per cm³. Phonon drag and polarons are left out, and whether the crystal can be so doped or so heated isn't calculated.", "The remaining notes are on the crystal's structure and ground state.", "The gap in r²SCAN is typically 20 to 30% too narrow, by our tests."], "caution": "Some of these results are doubtful; see the notes after them.", "values": {"net_doping_per_cm3": [1e+18, 1e+19, 1e+20, 1e+21], "seebeck_coefficient_microvolt_per_K": {"300 K": [642, 445, 256, 106], "600 K": [748, 550, 353, 170], "900 K": [797, 599, 401, 208]}, "seebeck_coefficient_with_scattering_by_density_of_states_microvolt_per_K": {"300 K": [555, 359, 180, 70], "600 K": [680, 482, 290, 130], "900 K": [746, 548, 352, 172]}, "seebeck_coefficient_by_axis_microvolt_per_K": {"best conducting": {"300 K": [626, 430, 244, 106], "600 K": [744, 546, 350, 171], "900 K": [798, 600, 402, 212]}, "second": {"300 K": [649, 452, 258, 103], "600 K": [746, 548, 352, 169], "900 K": [796, 598, 401, 209]}, "third": {"300 K": [667, 469, 276, 110], "600 K": [757, 559, 362, 171], "900 K": [795, 597, 399, 202]}}, "conductivity_over_relaxation_time_1e18_per_ohm_m_s": {"300 K": [0.015, 0.15, 1.5, 14], "600 K": [0.014, 0.14, 1.4, 14], "900 K": [0.014, 0.14, 1.4, 13]}, "conductivity_over_relaxation_time_by_axis_1e18_per_ohm_m_s": {"best conducting": {"300 K": [0.022, 0.21, 2.0, 18], "600 K": [0.019, 0.19, 1.9, 18], "900 K": [0.018, 0.18, 1.8, 18]}, "second": {"300 K": [0.015, 0.15, 1.5, 14], "600 K": [0.014, 0.14, 1.4, 14], "900 K": [0.014, 0.14, 1.3, 13]}, "third": {"300 K": [0.009, 0.091, 0.93, 10], "600 K": [0.0098, 0.098, 0.98, 10], "900 K": [0.0096, 0.096, 0.96, 9.5]}}, "fermi_level_below_the_valence_band_top_eV": {"300 K": [-0.12, -0.06, 0.0, 0.11], "600 K": [-0.31, -0.19, -0.07, 0.08], "900 K": [-0.52, -0.34, -0.16, 0.05]}, "conductivity_mass_in_electron_masses": {"300 K": [1.9, 1.9, 1.9, 2.0], "600 K": [2.0, 2.0, 2.0, 2.0], "900 K": [2.1, 2.1, 2.1, 2.1]}, "seebeck_mass_in_electron_masses": {"300 K": [3.2, 3.2, 3.3, 3.9], "600 K": [3.6, 3.6, 3.6, 3.7], "900 K": [3.5, 3.5, 3.5, 3.4]}, "highest_power_factor_over_relaxation_time_1e10_W_per_m_K2_s": {"300 K": 16, "600 K": 40, "900 K": 58}, "doping_at_that_power_factor_per_cm3": {"300 K": 1e+21, "600 K": 1e+21, "900 K": 1e+21}, "seebeck_coefficient_at_that_power_factor_microvolt_per_K": {"300 K": 108, "600 K": 170, "900 K": 208}, "gap_of_these_bands_eV": 4.68}, "structure": {"cell": {"a": 11.475, "b": 3.131, "c": 7.414, "beta": 104.81}, "sites": [["Ga", "2a", 0, 0, 0], ["Ga", "2a", 0.3325, 0, 0.6641], ["Al", "2a", 0.0556, 0, 0.6086], ["Al", "2a", 0.3866, 0, 0.2773], ["Al", "2a", 0.6655, 0, 0.3325], ["Al", "2a", 0.7208, 0, 0.945], ["N", "2a", 0.1281, 0, 0.8691], ["N", "2a", 0.1785, 0, 0.4785], ["N", "2a", 0.4621, 0, 0.5367], ["N", "2a", 0.5144, 0, 0.1574], ["N", "2a", 0.7913, 0, 0.2067], ["N", "2a", 0.8451, 0, 0.8202]], "relaxed_in": "r²SCAN", "starting_structure": "a calculated one from the Materials Project"}, "ground_state": {"method": "r²SCAN", "program": "dft", "energy_above_hull_meV_per_atom": 6, "magnetic_order": "none"}, "notes_on_the_results": {"notes": ["The bands are r²SCAN's, corrected by a fit to HSE06's own levels at 60 k-points. Near the edges the fit misses a point that is left out of it by about 1 meV, on average.", "The bands have a gap of 4.68 eV, against a gap of 3.88 eV in r²SCAN with spin–orbit coupling.", "Within 0.3 eV of their top, the valence bands have maxima at Γ (one valley), at Γ (one valley, 0.02 eV lower) and at Γ (one valley, 0.08 eV lower).", "The highest power factor is sought among the dopings of 10¹⁷ to 10²¹ per cm³ that give the coefficient the carriers' own sign, and leave the Fermi level within 0.5 eV of the gap. At 600 and 900 K it is still rising at one of those limits."], "on_the_method": {"known_error": "In our only tests with gaps over 1 eV in r²SCAN, on three oxides and TiCoSb, whose gaps reach 2.2 eV, it fell short of all 14 measured coefficients, typically by a third."}}, "run_times": {"this_property": ["r²SCAN+SOC single point with band energies, 4 runs (12 atoms, 81 k-points): from 10 s (bands at 33 k-points) to 28 s (bands at 104 k-points) on 16 vCPUs (AMD EPYC), summing to 68 s.", "Gaussian-process model of a hybrid's correction to the bands, 3 runs: 2 to 3 s each on 4 vCPUs (AMD EPYC), summing to 7 s.", "HSE06+SOC single point with band energies, 2 runs (12 atoms, 48 k-points, light settings): 80 s (bands at 23 k-points) and 1.9 min (bands at 18 k-points) on 16 vCPUs (AMD EPYC).", "BoltzTraP2, band interpolation and Boltzmann transport (12 atoms, 18 bands, 244 irreducible k-points): 12 s on 4 vCPUs (AMD EPYC).", "BoltzTraP2, band interpolation and search for valleys (12 atoms, 18 bands, 244 irreducible k-points): 6 s on 4 vCPUs (AMD EPYC).", "Together these used 72 vCPU-minutes."]}}